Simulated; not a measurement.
{"formula": "TlMn2Cl5", "space_group": "Cmcm", "property": "Bader charges", "method": {"name": "r²SCAN+U+rVV10 (U = 1.7 eV on Mn), with Bader's analysis of the density", "program": "our DFT code", "known_error": "In our tests on over 100 crystals, our DFT code's and VASP's mean charges of an element differed by 0.01 e in the median, and by about 0.3 e at most, in perchlorates, where our DFT code's match a calculation with all the electrons."}, "notes": ["A Bader charge is not an oxidation state: in a salt it's usually smaller, and in an alloy it also counts how the atoms share the space.", "Our own script averages the atoms' charges, and gives any maximum of the density on a bond between two like atoms of a non-metal or metalloid to those atoms.", "The values leave out spin–orbit coupling.", "The remaining notes are on the crystal's structure and ground state.", "In our tests on five chlorides and bromides, the gap in r²SCAN with a U was up to 1.5 eV too narrow.", "r²SCAN+U+rVV10 can choose the wrong magnetic order, or give one to a crystal that really has none."], "values": {"mean_charges_e": {"Tl": 0.77, "Mn": 1.46, "Cl": -0.74}, "mean_basin_volumes_Å3": {"Tl": 28.9, "Mn": 11.6, "Cl": 28.1}}, "structure": {"cell": {"a": 5.232, "b": 11.632, "c": 12.709}, "sites": [["Tl", "4c", 0, 0.0124, 0.25], ["Mn", "8f", 0, 0.3525, 0.0594], ["Cl", "4c", 0, 0.2838, 0.25], ["Cl", "8f", 0, 0.1609, 0.5348], ["Cl", "8f", 0, 0.4456, 0.6193]], "relaxed_in": "r²SCAN+U+rVV10 (U = 1.7 eV on Mn)", "starting_structure": "a calculated one from the Alexandria database"}, "ground_state": {"method": "r²SCAN+U+rVV10", "program": "our DFT code", "energy_above_hull_meV_per_atom": 36, "magnetic_order": "antiferromagnetic"}, "run_times": {"this_property": ["Our DFT code, r²SCAN+U+rVV10 single point with Bader charges (32 atoms, 72 k-points, spin-polarised): 4.5 min on 16 vCPUs (Intel Xeon)."]}}